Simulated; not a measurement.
{"formula": "Na2B12I12", "space_group": "P-1", "property": "point defect", "of": {"defect": "B vacancy", "site_is_one_of": [["B", "2i", -0.0109, 0.8885, 0.595], ["B", "2i", 0.0353, 0.045, 0.5759], ["B", "2i", 0.0664, 0.81, 0.5009], ["B", "2i", 0.1395, 0.062, 0.4709], ["B", "2i", 0.1597, 0.9172, 0.4244], ["B", "2i", 0.1739, 0.8761, 0.5302], ["B", "2i", 0.3144, 0.5179, 0.0366], ["B", "2i", 0.3574, 0.6701, 1.0313], ["B", "2i", 0.4266, 0.4972, 0.1046], ["B", "2i", 0.3692, 0.6187, 0.9382], ["B", "2i", 0.4829, 0.339, 0.0555], ["B", "2i", 0.4471, 0.4147, 0.9532]]}, "method": {"name": "HSE06 supercell at one k-point, with the atoms held where r²SCAN+rVV10 left them after a search in PBEsol, and corrected for its size", "program": "VASP 6.6.1, with our DFT code for the band gap and the permittivities, and pydefect 0.10.1 for the correction"}, "notes": ["Only the nearest neighbours are listed, so longer bonds may be left out.", "The remaining notes are on the crystal's structure and ground state.", "The gap in r²SCAN+rVV10 is typically 20 to 30% too narrow, by our tests.", "With spin–orbit coupling a gap in r²SCAN+rVV10 is usually too narrow, so it needn't be nearer the real one than the gap without."], "caution": "Some of these results are doubtful; see the notes after them.", "structure": {"cell": {"a": 10.026, "b": 10.197, "c": 17.322, "alpha": 72.75, "beta": 70.7, "gamma": 59.59}, "sites": [["Na", "2i", 0.1547, 0.2082, 0.06], ["Na", "2i", 0.378, 0.1985, 0.5897], ["B", "2i", -0.0109, 0.8885, 0.595], ["B", "2i", 0.0353, 0.045, 0.5759], ["B", "2i", 0.0664, 0.81, 0.5009], ["B", "2i", 0.1395, 0.062, 0.4709], ["B", "2i", 0.1597, 0.9172, 0.4244], ["B", "2i", 0.1739, 0.8761, 0.5302], ["B", "2i", 0.3144, 0.5179, 0.0366], ["B", "2i", 0.3574, 0.6701, 1.0313], ["B", "2i", 0.4266, 0.4972, 0.1046], ["B", "2i", 0.3692, 0.6187, 0.9382], ["B", "2i", 0.4829, 0.339, 0.0555], ["B", "2i", 0.4471, 0.4147, 0.9532], ["I", "2i", -0.0241, 0.7406, 0.7133], ["I", "2i", 0.0723, 0.5461, 0.084], ["I", "2i", 0.0785, 0.1061, 0.6726], ["I", "2i", 0.1477, 0.5693, 0.4983], ["I", "2i", 0.1668, 0.8832, 1.0734], ["I", "2i", 0.3317, 0.4942, 0.2363], ["I", "2i", 0.209, 0.7647, 0.8551], ["I", "2i", 0.3192, 0.1432, 0.4302], ["I", "2i", 0.3639, 0.8115, 0.3274], ["I", "2i", 0.4621, 0.1324, 0.1259], ["I", "2i", 0.3787, 0.3047, 0.8935], ["I", "2i", 0.3923, 0.7109, 0.5711]], "relaxed_in": "r²SCAN+rVV10", "starting_structure": "a guess, made by putting other elements into another crystal's structure, and relaxing or resizing it with learned potentials"}, "values": {"host_band_gap_eV": 2.7, "stable_charges": [1, 0, -1], "transition_levels": [{"charges": "+1/0", "above_valence_band_eV": 0.71, "below_conduction_band_eV": 1.99}, {"charges": "0/-1", "above_valence_band_eV": 1.39, "below_conduction_band_eV": 1.31}]}, "ground_state": {"method": "r²SCAN+rVV10", "program": "our DFT code", "energy_above_hull_meV_per_atom": 0, "magnetic_order": "none"}, "notes_on_the_results": {"notes": ["Charges from +3 to −3 were calculated, in a supercell of 52 atoms whose images lie 10.0 Å apart. There, at one mean-value k-point, away from Γ, VASP relaxed 20 defect structures with PBEsol, and then, with r²SCAN+rVV10, the best at each charge that the defect held. A relaxation stops, often at its first step in the second functional, once it is predicted to gain under 4 meV more in the first or 8 meV in the second, and that gain is counted. One that runs out of steps may have up to 50 meV left. The size correction (after Kumagai and Oba) uses a static permittivity taken as 4.6 to 5.4 by axis. In our DFT code's perturbation theory with r²SCAN a polar vibration is too near zero in frequency to fix the permittivity, and that vibration is taken as real and very soft. Of the twelve sites that B has, only three were calculated.", "VASP then ran HSE06 on five of the defect's structures and on the perfect cell, with the atoms held. Those are the states that were stable in r²SCAN or might become so, and the hybrid hasn't tested any other charge. The valence-band top is the perfect cell's highest level, moved by r²SCAN's step from its k-point to the true top, and the gap of 2.7 eV is HSE06's by our DFT code. These values leave out spin–orbit coupling, which narrows the ground state's gap by 0.12 eV.", "As the Fermi level rises through the gap, the defect's charge goes from +1 to 0, then −1. (+1/0) lies 0.71 eV above the valence-band top and 1.99 eV below the conduction-band bottom. (0/−1) lies 1.39 eV above the valence-band top and 1.31 eV below the conduction-band bottom.", "Counting from the valence-band top, the study from r²SCAN+rVV10's energies, in the same gap, has (+1/0) at 0.60 eV; (0/−1) at 1.34 eV.", "At a charge of +1, one I atom nearby moves 1.9 Å towards the site, and then has 1 B at 2.24 Å, while one other I atom moves 1.0 Å away from the site, and 3 atoms have between them formed 2 I–I bonds of 2.86 to 3.12 Å. At a charge of 0, with one unpaired electron and 55% of the atoms' spin on one I, one I atom nearby moves 1.0 Å away from the site, and then has 2 Na at 3.15 to 3.61 Å and 3 I at 3.38 to 3.81 Å, while 2 other I atoms move 0.6 to 1.0 Å. At a charge of −1, one Na atom nearby moves 1.2 Å, and then has 4 I at 2.96 to 3.42 Å.", "It didn't settle on every site, so a lower one may have been missed.", "HSE06 often makes so wide a gap too narrow, by a few tenths of an eV or, in the widest, by over 2 eV, so levels may lie further from one edge or both than is given, and one just inside the true gap may be missed.", "The remaining notes are on the crystal's structure and ground state.", "The crystal's relaxation moved far from the starting structure.", "The crystal's strongest bonds, judged by their lengths, formed layers before its relaxation, and now form a three-dimensional network.", "The ground state's band edges weren't searched for again with spin–orbit coupling, so its gap with that may be too wide."], "on_the_method": {"known_error": "This sort of defect wasn't checked systematically, but donors' levels deeper than 0.1 eV were 0.3 eV from measured ones on average, and anion vacancies' 0.5 eV."}}, "run_times": {"this_property": ["Our DFT code, r²SCAN single point, 2 runs (52 atoms): 28 s (12 k-points) and 50 s (32 k-points) on 16 vCPUs (Intel Xeon).", "Our DFT code, r²SCAN single point with band energies, 3 runs (52 atoms): from 27 s (18 k-points, bands at 4 k-points) to 1.7 min (12 k-points, bands at 52 k-points) on 16 vCPUs (Intel Xeon), summing to 3.0 min.", "Our DFT code, HSE06 single point (52 atoms, 4 k-points): 5.5 min on 32 vCPUs (Intel Xeon).", "Our DFT code, r²SCAN DFPT Γ-point phonons, permittivity and Born charges with their ground state (52 atoms, 12 k-points, further k-points of its own for the field's response): 15 min on 16 vCPUs (Intel Xeon).", "pydefect, finite-size charge corrections, 27 runs: 2 to 3 s each on 4 vCPUs, summing to 59 s.", "Its runs, timed or not, include those on the perfect crystal, and the semilocal search for the defect's structures."]}}